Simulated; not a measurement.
{"series": "Pt vacancy at the dislocations of Pt", "what_changes": "the dislocation", "about": "These values are gathered from the members' own records, and the series may have further members that aren't given here. A pair of members is compared in the methods that have both. The methods disagree on it if two put it in opposite orders, each by more than any stated margin, and it's otherwise too close to tell if one is within that margin. Signs are counted likewise. A percentage is null where the mean size is within the margin. Agreement between methods doesn't show that they're right.", "quantities": [{"quantity": "the binding energy at the best place found, in eV (positive for attraction)", "methods_and_checks": ["Plane-wave PAW DFT, on periodic arrays of dislocations 1 to 4 nm apart. PBEsol relaxed the structures, or RPBE those of Fe, Co and Ni, and the other methods are single points. This kind of calculation narrowly missed its check against measurements. r²SCAN gave 9 of 13 bindings within a factor of 1.5 (median error 18%), while H in Al, N in Fe, O in Ta and Ag in Al were 36 to 70% too weak. Differences between like cases had 13 of 16 signs right, but a median error of 53%, where 50% was allowed. That covers only the hosts Al, Fe, Ni, Cu, Ag, Ta and W."], "members": [{"member": "1/2⟨110⟩ edge dislocation", "PBEsol": 0.12, "r²SCAN": 0.05, "RPBE": 0.08}, {"member": "1/2⟨110⟩ 60° dislocation", "PBEsol": 0.11, "r²SCAN": 0.08, "RPBE": 0.08}], "agreement": {"margin": 0.03, "all methods": {"on_each_member's_sign": {"agree": 2, "disagree": 0}, "on_each_pair's_order": {"agree": 0, "disagree": 0, "too_close_to_tell": 1}}, "r²SCAN against PBEsol": {"on_each_member's_sign": {"agree": 2, "disagree": 0}, "on_each_pair's_order": {"agree": 0, "disagree": 0, "too_close_to_tell": 1}, "mean_difference": -0.05, "mean_absolute_difference_as_percent_of_the_mean_size": 43.5, "mean_absolute_difference_in_changes_between_members_as_percent_of_their_mean_size": null}, "RPBE against PBEsol": {"on_each_member's_sign": {"agree": 2, "disagree": 0}, "on_each_pair's_order": {"agree": 0, "disagree": 0, "too_close_to_tell": 1}, "mean_difference": -0.035, "mean_absolute_difference_as_percent_of_the_mean_size": 30.4, "mean_absolute_difference_in_changes_between_members_as_percent_of_their_mean_size": null}}}]}